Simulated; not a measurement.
{"molecule": "VCl3(NEt2)", "what": "How trichloro(diethylamido)vanadium ionises, takes up an electron and breaks into ions, in the gas", "formula": "C4H10Cl3NV", "ligands": {"NEt2": "diethylamido"}, "about": "Each species is calculated as one molecule in vacuum, in its lowest form found. Molecules are chosen to fill series, and some have never been made.", "series": ["The ions of MCl3(NEt2), in the gas", "The ions of VCl3X, in the gas", "Ions by the loss of Cl from MCl3(NEt2), in the gas", "Ions by the loss of Cl from VCl3X, in the gas", "Ions by the loss of NEt2 from MCl3(NEt2), in the gas", "Ions by the loss of X from VCl3X, in the gas"], "method": {"program": "PySCF 2.15.1, with density fitting. Our own code converges most of its orbitals, by direct minimisation, moves the atoms, and does some of its sums in a faster order.", "structures": "Relaxed in ωB97X-D3(BJ) and def2-TZVP (def2-SVP on C and H past 12 atoms), with core potentials beyond Kr, and with diffuse s and p functions for an anion. Differences of its forces gave the harmonic vibrations. Hirshfeld's charges and spins rest on spherical, spin-restricted Hartree–Fock atoms in their ground configurations, with fractional fillings.", "search": "A neutral's shapes, conformers and spins were searched with the learned potential OrbMol-v2, and then with DFT. Each ion was relaxed in its likely spins, first in def2-SVP, from the neutral's structure, from forms that the potential proposed and, with up to 8 atoms, from stretched and bent ones. It's the lowest form that any start reached, even if its bonds changed. Other isomers weren't searched for, and may lie lower.", "energies": "Differences of single points on those structures, with all electrons and scalar relativity (X2C), in x2c-TZVPPall with diffuse s, p and d functions (on H, x2c-TZVPall with a diffuse s). Each electronic state is the lowest found in ωB97X-D3(BJ), and the other methods start from it. Open shells are unrestricted, and so is a singlet where that was found to lower it. The main method is ωB97M-V, whose VV10 term is added after convergence, and B2GP-PLYP is a double hybrid. Each species has the spin that is lowest in ωB97M-V, unless all three other functionals put another lower. PBE0, and r²SCAN more so, tend to spread a hole or an extra electron too widely, which makes such ions too stable. An anion counts only if it holds its electron, in ωB97M-V and at its own structure, since the energy of one that doesn't depends on the basis.", "shared_terms": "Every method's value includes the same spin–orbit shift, from two-component X2C with Boettger's screening, in a split-valence basis, with 30% exact and 70% non-collinear Slater exchange, whose spin part is scaled where a transition metal's spin would otherwise change. In tests that scaling itself lowered a state by up to 0.14 eV (2% of an ionisation energy), and which states had it isn't recorded. The shift can also miss much of a degenerate level's lowering, which matters most in small radicals of heavy metals. Adiabatic values and thresholds are for 0 K, with the same unscaled zero-point energies. Vertical ones have none. An affinity is positive where the anion lies below the neutral.", "neutrals_whose_search_was_refined_in_PBE0-D3(BJ)_in_dft": ["VCl3(NEt2)", "VCl3", "NEt2"]}, "checks_against_measurements": ["On 24 measured vertical ionisation energies of transition metals' compounds (d⁰ and d¹⁰ halides and oxides, metallocenes and two carbonyls), ωB97M-V is off by a mean of 0.22 eV (2.3%), which passes the limit of 5% that was set beforehand, as do its trends. It had no case like this one, so this counts as unchecked.", "On 23 measured adiabatic ionisation energies of transition metals' compounds (small oxides, carbonyls, Cp compounds and three monofluorides), ωB97M-V is off by a mean of 0.22 eV (2.9%), which passes the limit of 5% that was set beforehand, as do its trends. It had no case like this one, so this counts as unchecked.", "On 36 measured adiabatic electron affinities of transition metals' compounds (mostly oxides and carbonyls, with only two halides), ωB97M-V is off by a mean of 0.20 eV (9.8%), which passes the limit of 12% that was set beforehand, as do its trends. It had no case like this one, so this counts as unchecked.", "On 14 measured vertical detachment energies (two thirds of them of metal halides' closed-shell anions), ωB97M-V is off by a mean of 0.13 eV (2.7%), but that is too few to judge. It gave no value for 1 more. Its mean signed error is -2.0%, and its largest is 0.22 eV. Its differences between related molecules are 17% off, and 5 of the 5 that are clearly not zero have the right sign. The other methods' mean errors are PBE0-D3(BJ) 11.1% on 14, r²SCAN-D4 15.0% on 14, B2GP-PLYP-D3(BJ) 5.4% on 14, CCSD(T) 1.2% on 14.", "On 16 measured thresholds of dissociative ionisation (of halomethanes, three hydrides and three carbonyls), ωB97M-V is off by a mean of 0.25 eV (2.1%), which passes the limit of 3% that was set beforehand, as do its trends. It had no case like this one, so this counts as unchecked.", "Vertical affinities and the other thresholds have no check of their own."], "check_of_the_search": "120 of these molecules, of up to 25 atoms, were drawn at random and calculated again from other starts, with twice the search. Of 63 main-group ones, 59 kept their ionisation energies and adiabatic affinity within 0.05 eV (about 0.5% of an ionisation energy), and in 1 a value changed by over 0.2 eV or only one search found the ion. Of 57 with a transition metal, 54 kept their ionisation energies and adiabatic affinity within 0.05 eV (about 0.5% of an ionisation energy), and in none a value changed by over 0.2 eV or only one search found the ion.", "check_in_a_second_code": "Psi4 1.11 repeated ωB97M-V's single points for 56 small molecules drawn at random, from its own first guess and with no search for the electronic state. Of 99 adiabatic ionisation energies and affinities, 88 agree within 0.02 eV (about 0.2% of an ionisation energy, or 1% of an affinity), and 9 differ by over 0.1 eV. In 8 of those Psi4's total energies are the higher, as they would be if it stopped in a higher state. The median difference is 0.3 meV. ", "doubts": ["Some of these results are doubtful; see the notes after them."], "ionisation": {"vertical_ionisation_energy": {"eV": {"ωB97M-V": 8.66, "PBE0-D3(BJ)": 8.4, "r²SCAN-D4": 7.86, "B2GP-PLYP-D3(BJ)": 7.96}, "agreement": "They agree on its sign, and span 0.80 eV (9% of ωB97M-V's).", "of_which_eV": {"spin–orbit": 0.0}}, "adiabatic_ionisation_energy": {"eV": {"ωB97M-V": 8.42, "PBE0-D3(BJ)": 8.19, "r²SCAN-D4": 7.75, "B2GP-PLYP-D3(BJ)": 6.45}, "agreement": "They agree on its sign, and span 1.97 eV (23% of ωB97M-V's).", "of_which_eV": {"zero-point": 0.02, "spin–orbit": 0.0}}, "the_ion's_relaxation_from_the_neutral's_structure_in_ωB97M-V_eV": -0.25, "the_orbital_that_is_emptied_in_ωB97M-V": {"percent_on": {"V 3d": 75, "Cl 3p": 20}, "rms_radius_Å": 1.3, "note": "One of the two states is a broken-symmetry singlet, which can make this orbital too local.", "without_that_electron_it_is_a": "singlet"}}, "attachment": {"vertical_electron_affinity": {"eV": {"ωB97M-V": 2.51, "PBE0-D3(BJ)": 2.27, "r²SCAN-D4": 1.92, "B2GP-PLYP-D3(BJ)": 2.86}, "agreement": "They agree on its sign, and span 0.94 eV (37% of ωB97M-V's).", "of_which_eV": {"spin–orbit": 0.0}}, "adiabatic_electron_affinity": {"eV": {"ωB97M-V": 3.09, "PBE0-D3(BJ)": 2.8, "r²SCAN-D4": 2.45, "B2GP-PLYP-D3(BJ)": 3.41}, "agreement": "They agree on its sign, and span 0.96 eV (31% of ωB97M-V's).", "of_which_eV": {"zero-point": 0.06, "spin–orbit": 0.0}}, "anion's_vertical_detachment_energy": {"eV": {"ωB97M-V": 3.46, "PBE0-D3(BJ)": 3.16, "r²SCAN-D4": 2.74, "B2GP-PLYP-D3(BJ)": 3.77}, "agreement": "They agree on its sign, and span 1.03 eV (30% of ωB97M-V's).", "of_which_eV": {"spin–orbit": 0.0}}, "the_ion's_relaxation_from_the_neutral's_structure_in_ωB97M-V_eV": -0.52, "the_extra_electron's_orbital_in_the_relaxed_anion_in_ωB97M-V": {"percent_on": {"V 3d": 57, "N 2p": 21, "Cl 3p": 14}, "rms_radius_Å": 1.6, "without_that_electron_it_is_a": "doublet"}}, "breaking": {"a_threshold_is": "The least energy that an electron has to bring, for two parts at rest in their lowest forms. An ion can appear later than that, since no barrier or rate of breaking is calculated, and attachment happens only at the molecule's resonances, which aren't calculated either. A negative threshold means that the step gives out energy. To break a bond into neutrals or an ion pair, an electron usually has to excite the molecule first, which can take several eV more than the energy given. Only the breaks that are listed were calculated, and another, such as one within a ligand or the loss of H2 or HX, may need less.", "breaks": [{"parts": [{"species": "VCl2(NEt2)", "name": "dichloro(diethylamido)vanadium", "spins": {"VCl2(NEt2)": "triplet", "VCl2(NEt2)⁺": "doublet", "VCl2(NEt2)⁻": "quartet"}, "in_ωB97M-V_eV": {"adiabatic ionisation energy": 8.01, "adiabatic electron affinity": 1.85}, "notes": ["VCl2(NEt2) has 1 further V–C contact at a bonding distance (2.61 Å)."]}, {"species": "Cl", "name": "chlorine atom", "spins": {"Cl": "doublet", "Cl⁺": "triplet", "Cl⁻": "singlet"}, "in_ωB97M-V_eV": {"adiabatic ionisation energy": 12.99, "adiabatic electron affinity": 3.59}}], "thresholds": [{"bond dissociation energy at 0 K": "VCl3(NEt2) → VCl2(NEt2) + Cl", "eV": {"ωB97M-V": 3.14, "PBE0-D3(BJ)": 3.32, "r²SCAN-D4": 3.74, "B2GP-PLYP-D3(BJ)": 2.75}, "agreement": "They agree on its sign, and span 0.99 eV (32% of ωB97M-V's).", "of_which_eV": {"zero-point": -0.09, "spin–orbit": -0.04}}, {"dissociative ionisation": "e⁻ + VCl3(NEt2) → VCl2(NEt2)⁺ + Cl + 2 e⁻", "eV": {"ωB97M-V": 11.15, "PBE0-D3(BJ)": 11.07, "r²SCAN-D4": 11.14, "B2GP-PLYP-D3(BJ)": 11.24}, "agreement": "They agree on its sign, and span 0.17 eV (2% of ωB97M-V's).", "of_which_eV": {"zero-point": -0.06, "spin–orbit": -0.04}, "dissociation_energy_of_VCl3(NEt2)⁺_into_these_in_ωB97M-V_eV": 2.73}, {"dissociative ionisation": "e⁻ + VCl3(NEt2) → VCl2(NEt2) + Cl⁺ + 2 e⁻", "eV": {"ωB97M-V": 16.12, "PBE0-D3(BJ)": 16.29, "r²SCAN-D4": 16.77, "B2GP-PLYP-D3(BJ)": 15.63}, "agreement": "They agree on its sign, and span 1.14 eV (7% of ωB97M-V's).", "of_which_eV": {"zero-point": -0.09, "spin–orbit": -0.01}, "dissociation_energy_of_VCl3(NEt2)⁺_into_these_in_ωB97M-V_eV": 7.7}, {"dissociative attachment": "e⁻ + VCl3(NEt2) → VCl2(NEt2)⁻ + Cl", "eV": {"ωB97M-V": 1.28, "PBE0-D3(BJ)": 1.56, "r²SCAN-D4": 2.19, "B2GP-PLYP-D3(BJ)": 1.09}, "agreement": "They agree on its sign, and span 1.10 eV (86% of ωB97M-V's).", "of_which_eV": {"zero-point": -0.13, "spin–orbit": -0.04}, "dissociation_energy_of_VCl3(NEt2)⁻_into_these_in_ωB97M-V_eV": 4.38}, {"dissociative attachment": "e⁻ + VCl3(NEt2) → VCl2(NEt2) + Cl⁻", "eV": {"ωB97M-V": -0.45, "PBE0-D3(BJ)": -0.2, "r²SCAN-D4": 0.17, "B2GP-PLYP-D3(BJ)": -0.76}, "agreement": "They disagree on its sign, and span 0.93 eV (207% of ωB97M-V's).", "of_which_eV": {"zero-point": -0.09, "spin–orbit": 0.0}, "dissociation_energy_of_VCl3(NEt2)⁻_into_these_in_ωB97M-V_eV": 2.64}, {"ion pair": "e⁻ + VCl3(NEt2) → VCl2(NEt2)⁺ + Cl⁻ + e⁻", "eV": {"ωB97M-V": 7.56, "PBE0-D3(BJ)": 7.55, "r²SCAN-D4": 7.57, "B2GP-PLYP-D3(BJ)": 7.73}, "agreement": "They agree on its sign, and span 0.18 eV (2% of ωB97M-V's).", "of_which_eV": {"zero-point": -0.06, "spin–orbit": 0.0}}]}, {"parts": [{"species": "VCl3", "name": "vanadium trichloride", "spins": {"VCl3": "triplet"}, "notes": ["Its ions weren't calculated here."]}, {"species": "NEt2", "name": "diethylaminyl radical", "spins": {"NEt2": "doublet", "NEt2⁺": "singlet", "NEt2⁻": "singlet"}, "in_ωB97M-V_eV": {"adiabatic ionisation energy, to NEt2⁺ (rearranged)": 5.09, "adiabatic electron affinity": 0.66}, "notes": ["NEt2⁺ has 1 stretched or broken C–H bond (1.97 Å) and 1 new N–H contact at a bonding distance (1.02 Å).", "In the search's def2-SVP, the lowest form with the neutral's bonds is a triplet 3.6 eV higher, which may not be a minimum."]}], "thresholds": [{"bond dissociation energy at 0 K": "VCl3(NEt2) → VCl3 + NEt2", "eV": {"ωB97M-V": 2.56, "PBE0-D3(BJ)": 2.67, "r²SCAN-D4": 2.93, "B2GP-PLYP-D3(BJ)": 2.3}, "agreement": "They agree on its sign, and span 0.63 eV (25% of ωB97M-V's).", "of_which_eV": {"zero-point": -0.15, "spin–orbit": 0.0}}, {"dissociative ionisation": "e⁻ + VCl3(NEt2) → VCl3 + NEt2⁺ (rearranged) + 2 e⁻", "eV": {"ωB97M-V": 7.65, "PBE0-D3(BJ)": 7.84, "r²SCAN-D4": 8.19, "B2GP-PLYP-D3(BJ)": 7.37}, "agreement": "They agree on its sign, and span 0.82 eV (11% of ωB97M-V's).", "of_which_eV": {"zero-point": -0.03, "spin–orbit": 0.0}, "dissociation_energy_of_VCl3(NEt2)⁺_into_these_in_ωB97M-V_eV": -0.77}, {"dissociative attachment": "e⁻ + VCl3(NEt2) → VCl3 + NEt2⁻", "eV": {"ωB97M-V": 1.9, "PBE0-D3(BJ)": 2.09, "r²SCAN-D4": 2.33, "B2GP-PLYP-D3(BJ)": 1.63}, "agreement": "They agree on its sign, and span 0.70 eV (37% of ωB97M-V's).", "of_which_eV": {"zero-point": -0.24, "spin–orbit": 0.0}, "dissociation_energy_of_VCl3(NEt2)⁻_into_these_in_ωB97M-V_eV": 4.99}]}], "notes": ["Some or all of the channels that give an ion of VCl3 are missing here, and they may need much less than those given.", "In ωB97M-V the form found of VCl3(NEt2)⁺ lies 0.77 eV above VCl3 and NEt2⁺ (rearranged), so it's at best metastable, and a loose complex of those would be lower."]}, "structures": [{"species": "VCl3(NEt2)", "spin": "doublet", "⟨S²⟩_in_ωB97M-V": 0.8, "in_ωB97X-D3(BJ)": {"parts": [{"part": "V", "count": 1, "Hirshfeld_charge_e": 0.35, "Hirshfeld_spin": 1.07}, {"part": "Cl", "count": 1, "distances_Å": {"V–Cl": 2.156}, "Hirshfeld_charge_e": -0.15, "Hirshfeld_spin": 0.03}, {"part": "Cl", "count": 2, "distances_Å": {"V–Cl": 2.168}, "Hirshfeld_charge_e": -0.17, "Hirshfeld_spin": 0.02}, {"part": "NEt2", "count": 1, "distances_Å": {"V–N": 1.766}, "Hirshfeld_charge_e": 0.15, "Hirshfeld_spin": -0.14}], "angles_degrees": {"Cl–V–Cl": [110, 111, 116], "Cl–V–N": [104, 107, 108]}, "zero_point_energy_eV": 3.94, "atoms_Å": "V 0.000 0.000 0.000; Cl -0.430 -2.097 0.264; Cl -1.841 1.144 -0.035; Cl 1.492 0.665 1.430; C 0.107 1.985 -3.166; C 1.004 1.599 -1.994; N 0.787 0.214 -1.567; C 1.446 -0.830 -2.354; C 2.852 -1.122 -1.835; H 0.296 3.028 -3.459; H -0.952 1.888 -2.881; H 0.292 1.346 -4.043; H 2.073 1.724 -2.240; H 0.805 2.263 -1.136; H 1.477 -0.502 -3.406; H 0.827 -1.737 -2.310; H 2.810 -1.505 -0.804; H 3.341 -1.877 -2.469; H 3.476 -0.215 -1.836"}}, {"species": "VCl3(NEt2)⁺", "spin": "singlet", "spins_relaxed": ["singlet", "triplet"], "electronic_energies_of_other_low_spins_over_this_one_eV": {"triplet": {"ωB97M-V": 0.4, "PBE0-D3(BJ)": 0.47, "r²SCAN-D4": 0.8, "B2GP-PLYP-D3(BJ)": 1.52}}, "starts_relaxed": {"by the learned potential": 56, "by DFT": 6}, "in_ωB97X-D3(BJ)": {"parts": [{"part": "V", "count": 1, "Hirshfeld_charge_e": 0.45}, {"part": "Cl", "count": 1, "distances_Å": {"V–Cl": 2.064}, "Hirshfeld_charge_e": 0.07}, {"part": "Cl", "count": 2, "distances_Å": {"V–Cl": 2.089}, "Hirshfeld_charge_e": 0.02}, {"part": "NEt2", "count": 1, "distances_Å": {"V–N": 1.717}, "Hirshfeld_charge_e": 0.45}], "angles_degrees": {"Cl–V–Cl": [110, 111, 112], "Cl–V–N": [106, 109]}, "zero_point_energy_eV": 3.957, "atoms_Å": "V 0.000 0.000 0.000; Cl -0.324 -2.009 0.344; Cl -1.782 1.091 -0.014; Cl 1.321 0.789 1.423; C 0.054 1.956 -3.113; C 0.943 1.597 -1.931; N 0.768 0.179 -1.525; C 1.417 -0.862 -2.353; C 2.812 -1.182 -1.825; H 0.221 3.011 -3.374; H -1.009 1.829 -2.860; H 0.284 1.348 -3.999; H 2.017 1.719 -2.149; H 0.722 2.243 -1.066; H 1.452 -0.469 -3.380; H 0.770 -1.749 -2.351; H 2.764 -1.626 -0.819; H 3.291 -1.908 -2.498; H 3.446 -0.285 -1.786"}}, {"species": "VCl3(NEt2)⁻", "spin": "triplet", "⟨S²⟩_in_ωB97M-V": 2.01, "spins_relaxed": ["singlet", "triplet"], "electronic_energies_of_other_low_spins_over_this_one_eV": {"singlet": {"ωB97M-V": 0.52, "PBE0-D3(BJ)": 0.53, "r²SCAN-D4": 0.61, "B2GP-PLYP-D3(BJ)": 0.57, "note": "This is a mixture of spins (⟨S²⟩ is 0.99 in ωB97M-V), so the pure singlet's gap may differ much. It's probably about twice as large."}}, "starts_relaxed": {"by the learned potential": 32, "by DFT": 4}, "in_ωB97X-D3(BJ)": {"parts": [{"part": "V", "count": 1, "Hirshfeld_charge_e": 0.26, "Hirshfeld_spin": 1.83}, {"part": "Cl", "count": 3, "distances_Å": {"V–Cl": 2.283}, "Hirshfeld_charge_e": -0.34, "Hirshfeld_spin": 0.05}, {"part": "NEt2", "count": 1, "distances_Å": {"V–N": 1.851}, "Hirshfeld_charge_e": -0.24, "Hirshfeld_spin": 0.02}], "angles_degrees": {"Cl–V–Cl": [109, 114], "Cl–V–N": [104, 108, 112]}, "zero_point_energy_eV": 3.879, "atoms_Å": "V 0.000 0.000 0.000; Cl -0.969 -1.831 -0.959; Cl -1.082 1.954 -0.446; Cl 0.089 -0.288 2.270; C 2.610 -1.250 -2.473; C 2.001 0.057 -1.961; N 1.775 0.052 -0.525; C 2.923 0.363 0.305; C 3.157 1.868 0.469; H 1.930 -2.085 -2.245; H 3.580 -1.454 -1.989; H 2.775 -1.214 -3.565; H 2.634 0.918 -2.256; H 1.033 0.217 -2.470; H 2.765 -0.087 1.297; H 3.832 -0.110 -0.118; H 3.297 2.362 -0.507; H 4.050 2.069 1.086; H 2.284 2.330 0.956"}}], "notes_on_the_results": {"doubts": ["The double hybrid lies 1.30 eV outside the other functionals' range for the adiabatic ionisation energy. Either side may be wrong, as where one determinant describes a species badly.", "In the reference determinant of B2GP-PLYP-D3(BJ), VCl3(NEt2) is a mixture of spins (⟨S²⟩ is 1.44, against 0.75 for a pure doublet), which makes B2GP-PLYP-D3(BJ) less sure.", "VCl2(NEt2) keeps 1 imaginary mode, of up to 72i cm⁻¹, which pushing the atoms that way didn't remove.", "In the reference determinant of B2GP-PLYP-D3(BJ), VCl2(NEt2)⁺ is a mixture of spins (⟨S²⟩ is 1.52, against 0.75 for a pure doublet), which makes B2GP-PLYP-D3(BJ) less sure.", "In B2GP-PLYP-D3(BJ), VCl2(NEt2)⁺ slid away from the electronic state that it started in.", "In ωB97M-V, VCl3(NEt2)⁺ at the neutral's structure is a mixture of spins (⟨S²⟩ is 0.19, against 0.00 for a pure singlet), and no energy is corrected for that.", "In ωB97M-V, VCl3(NEt2) at the anion's structure is a mixture of spins (⟨S²⟩ is 1.03, against 0.75 for a pure doublet), and no energy is corrected for that."]}, "run_times": ["ωB97X-D3(BJ) relaxations of a neutral species, with its vibrations, and its single points in four functionals and with spin–orbit coupling, and its ions at that structure, its Hartree–Fock orbitals and its dipole in small fields, in PySCF, 2 runs (18 to 19 atoms): 4,249 to 4,674 s each on 8 vCPUs (Intel Xeon).", "search over the ions' shapes, conformers and spins, with the learned potential OrbMol-v2, 3 runs (15 to 19 atoms): 124 to 168 s each on 4 vCPUs (AMD EPYC).", "ωB97X-D3(BJ) relaxations of a cation, with its vibrations, and its single points in four functionals and with spin–orbit coupling, in PySCF, 2 runs (18 to 19 atoms): 3,051 to 3,886 s each on 8 vCPUs (AMD EPYC).", "ωB97X-D3(BJ) relaxations of an anion, with its vibrations, and its single points in four functionals and with spin–orbit coupling, in PySCF, 2 runs (18 to 19 atoms): 3,953 to 5,023 s each on 8 vCPUs (AMD EPYC).", "search over shapes, conformers and spins, with the learned potential OrbMol-v2 (18 atoms): 73 s on 4 vCPUs (AMD EPYC).", "ωB97X-D3(BJ) relaxations of a neutral species, with its vibrations, and its single points in four functionals and with spin–orbit coupling, and its ions at that structure, its Hartree–Fock orbitals and its dipole in small fields, in PySCF, 2 runs (1 to 15 atoms): 20 to 705 s each on 4 vCPUs (AMD EPYC).", "ωB97X-D3(BJ) relaxations of a cation, with its vibrations, and its single points in four functionals and with spin–orbit coupling, in PySCF, 2 runs (1 to 15 atoms): 14 to 371 s each on 4 vCPUs (AMD EPYC).", "ωB97X-D3(BJ) relaxations of an anion, with its vibrations, and its single points in four functionals and with spin–orbit coupling, in PySCF, 2 runs (1 to 15 atoms): 13 to 432 s each on 4 vCPUs (AMD EPYC).", "ωB97X-D3(BJ) relaxations of a neutral species, with its vibrations, and its single points in four functionals and with spin–orbit coupling, in PySCF (4 atoms): 409 s on 4 vCPUs (Intel Xeon).", "a repeat of two charges' ωB97M-V single points, for the orbital between them, in PySCF (19 atoms): 378 s on 8 vCPUs (AMD EPYC)."]}